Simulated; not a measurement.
{"formula": "KCu2(SO4)2(OH)2", "space_group": "C2/m", "property": "orbital make-up of the electronic states", "method": {"name": "r²SCAN, with Löwdin's projections of the states", "program": "our DFT code", "known_error": "In our tests on 61 crystals, our DFT code and VASP agreed within 0.05 eV on a centre and 1 point on a share nine times in ten, but another choice of orbitals often changes a share by 10 to 60% of itself, and typically moves a centre by 0.1 eV, or by 0.3 for an early metal's d and 0.7 for a metal's p."}, "notes": ["Our DFT code projects the states on free atoms' orbitals, made orthogonal by Löwdin's method, and our own script averages over energy, so counts and shares are approximate.", "A shell's centre is the mean energy of the middle 80% of its filled states, over all its element's atoms, and its marks are the means around their 10% and 90% points. Its count includes its share of the bonds, so a formally empty shell has one too.", "What a shell has below the lowest energy that is counted, as in the 2s bands of N, O and F, is left out, so its count can be short.", "Energies are from the valence-band top, and states are counted down to −12 eV, or −17 for K 3p. A shell may have gaps between its marks, so its centre is a mean and needn't be a level. Weight in a distant band can pull a mark far out, and the centre too.", "The shares of the highest filled and the lowest empty state are means over any states that are degenerate with them. Those within 0.3 eV can differ, since a flatter band nearby can outweigh that state.", "The rest of the states lies in shells that aren't named, such as most elements' outer s, or in no orbital, as between the atoms. Most metals' empty p shells aren't projected on, so their neighbours' counts and shares take in part of that weight.", "The remaining notes are on the crystal's structure and ground state.", "r²SCAN can choose the wrong magnetic order, or give one to a crystal that really has none."], "caution": "The crystal's structure or ground state is in some doubt; see the notes after the results.", "values": {"filled_shells": {"K 3p": {"electrons_per_atom": 6.0, "centre_eV": -11.26, "lower_mark_eV": -11.4, "upper_mark_eV": -11.0}, "Cu 3d": {"electrons_per_atom": 9.1, "centre_eV": -2.43, "lower_mark_eV": -5.4, "upper_mark_eV": -0.8}, "H 1s": {"electrons_per_atom": 0.3, "centre_eV": -6.69, "lower_mark_eV": -7.8, "upper_mark_eV": -3.5}, "S 3p": {"electrons_per_atom": 1.2, "centre_eV": -6.74, "lower_mark_eV": -8.0, "upper_mark_eV": -3.6}, "O 2p": {"electrons_per_atom": 4.9, "centre_eV": -3.67, "lower_mark_eV": -7.6, "upper_mark_eV": -1.0}}, "shares_within_0.3_eV_of_the_valence_band_top_percent": {"O 2p": 50, "Cu 3d": 46, "the rest": 4}, "shares_within_0.3_eV_of_the_conduction_band_bottom_percent": {"O 2p": 53, "Cu 3d": 41, "the rest": 5}, "shares_of_the_highest_filled_state_percent": {"O 2p": 63, "Cu 3d": 33, "the rest": 3}, "shares_of_the_lowest_empty_state_percent": {"O 2p": 53, "Cu 3d": 41, "S 3p": 1, "the rest": 5}, "other_spins_edge_below_the_valence_band_top_eV": 0.12, "other_spins_edge_above_the_conduction_band_bottom_eV": 0.1, "top_and_bottom_have_opposite_spins": false}, "structure": {"cell": {"a": 9.192, "b": 6.201, "c": 7.852, "beta": 119.89}, "sites": [["K", "2a", 0, 0, 0], ["Cu", "4f", 0.25, 0.25, 0.5], ["H", "4i", 0.206, 0, 0.6952], ["S", "4i", 0.425, 0, 0.2126], ["O", "4i", 0.1687, 0, 0.5553], ["O", "4i", 0.3182, 0, 0.0007], ["O", "4i", 0.327, 0, 0.3138], ["O", "8j", 0.0342, 0.3013, 0.2697]], "relaxed_in": "r²SCAN", "starting_structure": "a calculated one from the Materials Project"}, "ground_state": {"method": "r²SCAN", "program": "our DFT code", "energy_above_hull_meV_per_atom": 32, "magnetic_order": "ferromagnetic", "kind_of_order_is_decided_in_this_method": false}, "notes_on_the_results": {"notes": ["The highest energy at which K 3p holds most of the states is −11.17 eV, and the next band begins 0.90 eV above that.", "The remaining notes are on the crystal's structure and ground state.", "The magnetic order is undecided, since an order that lay near or below parallel spins in rougher runs has no final run on this structure.", "A distortion to a lower symmetry strains the crystal by up to 2.0% and shifts atoms by up to 0.08 Å, which is averaged out in the structure that is given.", "Without a U, the gap in r²SCAN of a compound with moments on an open d shell can be several times too narrow."]}, "run_times": {"this_property": ["Our DFT code, r²SCAN single point with density of states (34 atoms, 72 k-points, 528-point k-mesh for the density of states, spin-polarised): 19 min on 16 vCPUs (Intel Xeon)."]}}